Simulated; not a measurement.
{"film": "MoSi2", "face": "tetragonal MoSi₂(112)", "precursor": "Mo(CO)6", "co_reactants": ["SiH4"], "about": "A calculated cycle of thermal atomic layer deposition (ALD), in growth on one face of the film itself, so it says nothing of nucleation on another material. Its values are calculated, and use a measurement only where they say so. The precursor and the process may never have been tried, and volatility wasn't calculated. * marks an adsorbed species, (g) a gas and (s) a solid. Formulas show which atoms are joined, and no multiple bonds.", "caveat": "In rev-vdW-DF2's tests of this slab with Cl, CO and an adatom, a finer k-mesh than the energies' moved an energy of adsorption by up to 0.02 eV (1.8%), a wider cell (where the site was the same) by 0.03 eV (2.3%), and more held layers by 0.09 eV (7.4%), where the percentages are of those energies' mean size. Its outer atoms shift off their symmetric places, in patterns that lie within 0.02 eV a cell of one another. The film is taken to be this form of the crystal, though it may grow in another, or be amorphous.", "series": ["Thermal ALD on tetragonal MoSi₂(112) with SiH4, in which the metal's precursor changes", "Thermal ALD on tetragonal MoSi₂(112) from Mo(CO)6, in which the co-reactant changes", "Thermal ALD from Mo(CO)6 and SiH4, in which the film or its face changes"], "conditions": "Mo(CO)6 at 10 Pa for 2 s, then SiH4 at 100 Pa for 10 s, each followed by 5 s in vacuum.", "method": {"slab": "The slab was cut from the crystal at rev-vdW-DF2's lattice (a = 3.215, c = 7.867 Å), and is 8.3 Å thick, with its lowest 57% of atoms held and Si outermost. In rev-vdW-DF2 it had the lowest surface energy of 19 endings of 9 low-index faces that aren't polar, each in its smallest cell, at chemical potentials midway between those of the film's equilibria with its two neighbouring solids.", "dft": "Plane-wave PAW DFT in our DFT code. Each adsorbed fragment and each step was calculated alone on a slab about 11 to 14 Å wide. Learned potentials proposed poses and paths, and rev-vdW-DF2 gave the structures and the adsorbates' harmonic vibrations. r²SCAN+rVV10, optB88-vdW and RPBE are single points on those. optB88-vdW is close kin to rev-vdW-DF2, so their agreement shows little. RPBE has no dispersion, and can leave a molecule unbound on those structures, which acts as a false barrier to its landing, so its kinetics means little for bulky precursors.", "network": "The steps were listed by rule: the loss of each ligand, the scissions of small fragments, chosen transfers of H and of ligands, and the ways to volatile products. A step outside that list may be faster. A metal complex or silane that any of our cycles doses is taken only in the pose in which it lands, even where a step makes it on the face. Some have a form that is lower by 0.2 to about 2 eV, so such a step can be far too slow. No step here joins C* to C2*, which can matter. ", "rates": "Harmonic transition-state theory, on the adsorbates' own modes less a saddle's lowest, with those under 50 cm⁻¹ raised to that, and ideal gases with their full entropy. There's no tunnelling, and equivalent paths count once. Diffusion and a molecule's landing in its adsorbed state are assumed to have no barrier. An atom joins or leaves a solid, with no barrier, as a bare adatom. On a flat face a lone one usually lies well above the solid, so the last ligand may leave more easily at a real step or island. A metal atom can also do so with one of the face's O, as at a kink, and in a further run with one halogen. Either can give etching, which may or may not be real. Where DFT's layers of a compound film's own elements, or of Al or Zn, gather into islands, atoms also pass straight between those and the solids, which can speed etching as well as growth, though a step's values are a lone adatom's. Other atoms first have to leave theirs.", "simulation": "Our own mean-field rate equations, with 15 sites a nm² and nothing fitted to measurements, ran from the clean face for up to 100 cycles. Residues can go on building up for thousands, so even a growth that isn't marked as still changing may later fall, or stop. By-products never return, one with a metal, Si or B but no C or H leaves no faster than its vapour pressure in that functional allows (where it isn't also a reactant, and the calculated solids and 100 Pa of O2 can make it up; RPBE's is often many powers of ten above the others', and can give false etching), and the face keeps its structure. In a cycle, residues stay on top and block the face, and a solid that their chemical potentials favour is only noted. The precursor was also run by itself, on the steps that all its cycles on this face share, and once more with its metal's carbides, nitrides, oxides and phosphides free to grow and one atomic layer of the film within reach. Any carbon of its own can also become graphite, with no barrier, in a third such run, and in no other. In those three its own O, and its N except on a nitride, are crowded as its other fragments are. No other solid has a surface of its own, so the model can miss the growth of an oxide that ends a real window. The cycles ended sooner only where they repeated exactly, or were very slow to integrate. Any others are marked as still changing if their deposit varied by over 5% plus 0.005 atoms a nm² in the last 30, unless they swing. A swing's mean can depend on the time steps. The metal and each calculated compound of the film's two elements can grow, with no barrier to nucleation or to mixing, though a bare metal atom reaches a compound only through its pure solid, and one atomic layer of the earlier film can react in each cycle, or in the whole of a reactant's run by itself. Many windows rest on that depth. Si or B that nothing takes up stays adsorbed, so its dose limits itself by assumption. Bare foreign adatoms that are under 1e-20 a site name no solid, unless the face also holds islands of them, or bare carbon chains.", "crowding": "A fragment's binding weakens as in DFT's layers of it, or of one with the same two or more atoms other than H, and steeply beyond the densest, which a small cell can make too sharp for a large ligand. Any other, and NH3, is raised by the layer's spreading pressure times its van der Waals footprint, and if it's volatile by at most its binding. Any attraction in DFT's layers is left out, unless single atoms gather into islands. A gas with a calculated vapour pressure counts as volatile above 1e-4 Pa, a sharp switch that can itself start or stop the growth. Only this cycle's own layers lend their curves, so another cycle on this face may crowd the same fragment differently. A molecule that may lie on top of the layer takes almost no room, so one that evaporates slowly can pile up past a layer. A metal complex's saddle is raised as its reactants are, and any other by the mean of its two sides. There are no hydrogen bonds between unlike species, so NH3 and H2O are hindered too much. In 5678 of our rev-vdW-DF2 calculations of a fragment or a saddle in a layer of another, made after this rule was chosen, the mean rise was 0.52 eV, and 0.80 eV by this rule, whose mean error was 0.50 eV (77% of the rises' mean size). 40% of those layers were of O, CO, Cl or F, and 75% on pure metals. A full layer can jam, since a step's products need their whole size in it, which can give a false lack of growth. Growth can be very sensitive to those sizes: making one residue 7% smaller cut one cycle's a hundredfold, and giving fragments that differ only in H their own sizes, in place of one, moved some onsets by over 200 K, in several functionals alike. The model also assumes that H crowds only H, that bare metal atoms crowd only each other, that a co-reactant's own O, N, halogen, Si, B, Al or Zn species crowd only each other (but for O beside a halide or oxide precursor), and that all the rest crowd each other. In DFT's layers those groups do crowd each other. The assumption stands in for a real layer's defects and for reactions on top of it, so the groups' amounts can add up to more than a real face holds. One further run has a single group."}, "checks_against_measurements": ["This model missed our pass mark against published processes (70% of each outcome right, and temperatures within 50 K, better than guessing their median and 75% in order). So did an earlier version, whose cases guided its changes. It ran at its own doses, on flat faces, and is fitted to no case, but wasn't built blind to any. Growth counted, self-limited or not, at any temperature that the paper tried, unless one foreign solid stayed favoured. The figures are rev-vdW-DF2's. Its new cases are too few for a pass. Of 6 processes that grew the metal, it grew it in 3, but all of those are just old cases with one more dose. In 6 that grew an oxide or a nitride, it grew no metal, but nothing else either. For 7 precursors, its temperatures of decomposition were a mean 219 K from the published ones (42% of the absolute temperature; +162 K with its sign), or 120 K (23%; +40 K) if their carbon can become graphite, against 85 K for guessing their median. Many of the published ones are only upper bounds, and one is disputed. On the old cases, which are no test of the changes, it grew the metal in 19 of the 24 that did (RPBE in 4, and rev-vdW-DF2 in 2 if every adsorbate crowds every other), and wrongly in 3 of the 11 that didn't. It was off by 78 K (16%; +58 K) in 18 lowest reported temperatures of growth, against 47 K for guessing, and by 267 K (50%; +255 K) in 8 of decomposition, or 126 K (24%; +37 K) with graphite, against 86 K. Temperatures outside 50 to 650 °C count as those ends, and without graphite 9 of the 15 precursors didn't decompose below 650 °C. Most of the processes that grew the metal burn the ligands of Ru, Rh or Ir, and none confirms the model's growth from a chloride, or of a silicide or an aluminide.", "Against the tabulated enthalpies of 26 whole reactions of 12 precursors (halides, carbonyls and RuO₄), for each molecule of precursor, the mean absolute error was 1.57 eV (47% of the mean size) in rev-vdW-DF2, 1.59 (47%) in r²SCAN+rVV10, 1.94 (57%) in optB88-vdW and 1.76 (52%) in RPBE. Every one was too far uphill in every method, so the methods' spread doesn't show this error. VASP repeated three of them in all but RPBE, and was a further 0.05 to 0.36 eV uphill (2% to 13% of the error). In rev-vdW-DF2, 93 differences between them of over 0.3 eV (5.1 on average) were 15% off, and 95% had the right sign. So rev-vdW-DF2 missed our pass mark (0.5 eV and 15%). For 3 that burn two precursors' ligands, the mean absolute error was 5.53 eV (8.9% of the mean size) in rev-vdW-DF2, 4.46 (7.1%) in r²SCAN+rVV10, 5.67 (9.1%) in optB88-vdW and 4.88 (7.8%) in RPBE. So rev-vdW-DF2 missed our pass mark (the same).", "Against 15 barriers of small molecules on Ru, Rh, Ir and NiAl, derived from measurements (three are those of functionals that match molecular beams, one of them RPBE), the mean absolute error was 0.41 eV (46% of the mean size) in rev-vdW-DF2, 0.50 (55%) in r²SCAN+rVV10, 0.35 (39%) in optB88-vdW and 0.16 (18%) in RPBE. On average rev-vdW-DF2 put the 7 from the gas 0.56 eV (77%) too low, the 5 splittings on the surface 0.29 eV (31%) too low and the 3 recombinations 0.28 eV (22%) too high. In rev-vdW-DF2, 29 differences between them of over 0.2 eV (0.87 on average) were 58% off, and 86% had the right sign. So rev-vdW-DF2 missed our pass mark (0.2 eV and 25%, with differences under 50% off and 85% right in sign). RPBE met it. Trends between faces are barely tested. No measured case had a halogen, a precursor or a large ligand, or was on Mo or a silicide.", "Against 9 binding energies of H, O and small molecules on Ru, Rh and Ir, derived from measurements, the mean absolute error was 0.33 eV (29% of the mean size) in rev-vdW-DF2, 0.49 (43%) in r²SCAN+rVV10, 0.33 (29%) in optB88-vdW and 0.29 (25%) in RPBE. In rev-vdW-DF2, all of them were too strong. RPBE's error is mostly that of NH₃ and two alkanes, which it binds too weakly or not at all. In rev-vdW-DF2, 7 differences between them of over 0.2 eV (0.61 on average) were 25% off, and 100% had the right sign. So rev-vdW-DF2 missed our pass mark (0.2 eV and 25%, with differences under 50% off and 85% right in sign). Trends between faces are barely tested. No measured case had a halogen, a precursor or a large ligand, or was on Mo or a compound."], "this_network": {"fragments": 43, "steps": {"with a saddle": 61, "with no saddle on their lowest proposed path": 1}, "layers": 14}, "how_steps_are_given": "Each functional's list is the reaction energy and the barrier (electronic, in eV), and log10 of the rate constant per second at 200, 300 and 400 °C. All are for the bare face, and count from reactants that lie apart, so crowding changes them. A rate is the constant times each reactant's coverage, and a landing's is for one site at its dose's pressure. The bonds and the prefactor are rev-vdW-DF2's, and the prefactor goes with the electronic barrier at 300 °C. The lists of fastest steps rank only scissions, chosen transfers and desorption, and not additions or most other reverse steps, which may be faster.", "cycle": {"simulation": "rev-vdW-DF2's at 400 °C", "outcome": "no growth of MoSi2", "route": "A closed route for one unit of film, which doesn't run at any useful rate. It's pieced together from the commonest steps in any of that simulation's cycles, with a preference for taking up a co-reactant and for ordinary by-products.", "net": {"reaction": "Mo(CO)6(g) + 2 SiH4(g) → MoSi2(s) + 6 CO(g) + 4 H2(g)", "electronic energy, and free energy at 200, 300 and 400 °C with each gas at 1 bar, in eV": {"rev-vdW-DF2": [3.27, -1.48, -2.38, -3.27], "r²SCAN+rVV10": [3.42, -1.33, -2.22, -3.12], "optB88-vdW": [3.69, -1.06, -1.95, -2.85], "RPBE": [3.15, -1.6, -2.49, -3.39]}, "agreement": "The functionals agree on the sign at 300 °C, where they differ by up to 0.54 eV, or 24% of its mean size.", "by_other_methods": {"about": "Enthalpy at 298 K, partly from measurement. The gases and the solid's free atoms are in each method, in Gaussians, with rev-vdW-DF2's vibrations. The atoms condense by their elements' measured enthalpies of sublimation (CRC Handbook, 2000), and a compound forms from its elements in rev-vdW-DF2. It has no spin–orbit coupling, whose lowering of a heavy atom would put deposition further downhill. No rate or simulation uses it. Against the tabulated enthalpies of 12 reductions of gaseous halides and oxides by H₂, the mean absolute error was 0.46 eV (20% of the mean size) in ωB97M-V, 0.55 (23%) in ωB97M(2) and 0.35 (15%) in CCSD(T). So ωB97M-V missed our pass mark (0.5 eV and 15%). On the 26 reactions by which the slabs' methods were checked, the mean absolute error was 0.72 eV (21% of the mean size) in ωB97M-V, 0.85 (25%) in ωB97M(2) and 0.32 (9.4%) in CCSD(T). On the 3 that burn ligands, the mean absolute error was 1.68 eV (2.7% of the mean size) in ωB97M-V, 1.68 (2.7%) in ωB97M(2) and 0.32 (2.1%) in CCSD(T) (on the 1 that gave a value). No scored case had Rh or Ir.", "enthalpy_at_25_°C_eV": {"CCSD(T)": 0.58, "ωB97M-V": 0.44, "ωB97M(2)": 1.26}}}, "doses": [{"dose": "Mo(CO)6", "sum": "Mo(CO)6(g) + 2 Si* → MoSi2(s) + 6 CO(g)", "steps": [{"step": "Mo(CO)6(g) → Mo(CO)6*", "rev-vdW-DF2": [-0.54, 0.0, 3.7, 2.8, 2.3], "r²SCAN+rVV10": [-0.63, 0.0, 3.7, 3.6, 3.0], "optB88-vdW": [-0.64, 0.0, 3.7, 3.7, 3.0], "RPBE": [1.01, 1.01, -12.8, -10.8, -9.3]}, {"step": "Mo(CO)6* → Mo(CO)5* + CO*", "rev-vdW-DF2": [-0.49, 0.68, 5.1, 6.4, 7.3], "r²SCAN+rVV10": [-0.49, 0.76, 4.2, 5.6, 6.6], "optB88-vdW": [-0.44, 0.71, 4.8, 6.1, 7.0], "RPBE": [-0.6, 0.82, 3.6, 5.1, 6.2], "bonds_at_the_saddle": "Mo–C 3.10 Å", "log10_prefactor": 12.4}, {"step": "Mo(CO)5* → Mo(CO)4* + CO*", "rev-vdW-DF2": [-0.43, 0.38, 8.2, 8.8, 9.3], "r²SCAN+rVV10": [-0.39, 0.44, 7.5, 8.3, 8.8], "optB88-vdW": [-0.17, 0.47, 7.2, 8.0, 8.6], "RPBE": [0.12, 0.63, 5.5, 6.6, 7.4], "bonds_at_the_saddle": "Mo–C 2.65 Å", "log10_prefactor": 12.2}, {"step": "Mo(CO)4* → Mo(CO)3* + CO*", "rev-vdW-DF2": [-0.26, 3.1, 4.9, 6.3], "r²SCAN+rVV10": [-0.17, 1.06, 2.2, 4.2, 5.6], "optB88-vdW": [-0.29, 0.94, 3.5, 5.3, 6.5], "RPBE": [-0.5, 0.75, 5.5, 7.0, 8.0], "bonds_at_the_saddle": "Mo–C 2.63 Å", "log10_prefactor": 13.5}, {"step": "Mo(CO)3* → Mo(CO)2* + CO*", "rev-vdW-DF2": [0.52, 0.72, 5.3, 6.6, 7.5], "r²SCAN+rVV10": [0.61, 0.8, 4.5, 5.9, 6.9], "optB88-vdW": [0.5, 0.75, 5.0, 6.3, 7.3], "RPBE": [0.52, 0.84, 4.0, 5.5, 6.6], "bonds_at_the_saddle": "Mo–C 2.31 Å", "log10_prefactor": 12.9}, {"step": "Mo(CO)2* → Mo(CO)* + CO*", "rev-vdW-DF2": [1.2, 1.56, -3.9, -1.0, 1.0], "r²SCAN+rVV10": [1.31, 1.6, -4.3, -1.3, 0.8], "optB88-vdW": [1.2, 1.56, -3.8, -1.0, 1.1], "RPBE": [1.25, 1.51, -3.3, -0.5, 1.4], "bonds_at_the_saddle": "Mo–C 2.86 Å", "log10_prefactor": 12.8}, {"step": "Mo(CO)* → Mo* + CO*", "rev-vdW-DF2": [1.21, 1.21, -0.3, 1.9, 3.4], "r²SCAN+rVV10": [1.37, 1.37, -2.0, 0.7, 2.5], "optB88-vdW": [1.21, 1.21, -0.4, 1.7, 3.2], "RPBE": [1.33, 1.35, -2.2, 0.3, 2.0], "bonds_at_the_saddle": "Mo–C 2.63 Å", "log10_prefactor": 12.6}, {"step": "CO* → CO(g)", "times": "6", "rev-vdW-DF2": [0.76, 0.76, 8.5, 9.8, 10.6], "r²SCAN+rVV10": [0.72, 0.72, 9.0, 10.2, 11.0], "optB88-vdW": [0.73, 0.73, 8.8, 10.0, 10.8], "RPBE": [0.32, 0.32, 13.0, 13.1, 13.1], "log10_prefactor": 16.5}, {"step": "Mo* → Mo(s)", "reaction_energy_eV": {"rev-vdW-DF2": -0.7, "r²SCAN+rVV10": -0.64, "optB88-vdW": -0.71, "RPBE": -0.48}}, {"step": "5/3 Mo(s) + Si* → 1/3 Mo5Si3(s)", "times": "3/5", "reaction_energy_eV": {"rev-vdW-DF2": -1.03, "r²SCAN+rVV10": -1.2, "RPBE": -1.04}}, {"step": "1/7 Mo5Si3(s) + Si* → 5/7 MoSi2(s)", "times": "7/5", "reaction_energy_eV": {"rev-vdW-DF2": -0.59, "r²SCAN+rVV10": -0.69, "optB88-vdW": -0.53, "RPBE": -0.58}}]}, {"dose": "SiH4", "sum": "2 SiH4(g) → 4 H2(g) + 2 Si*", "steps": [{"step": "SiH4(g) → SiH4*", "times": "2", "rev-vdW-DF2": [-0.23, 0.0, 5.2, 5.1, 5.1], "r²SCAN+rVV10": [-0.22, 0.0, 5.2, 5.1, 5.1], "optB88-vdW": [-0.28, 0.0, 5.2, 5.1, 5.1], "RPBE": [0.1, 0.1, 3.1, 3.6, 3.9]}, {"step": "SiH4* → SiH3* + H*", "times": "2", "rev-vdW-DF2": [-1.08, 0.46, 6.4, 7.2, 7.7], "r²SCAN+rVV10": [-1.25, 0.39, 7.2, 7.8, 8.3], "optB88-vdW": [-1.06, 0.55, 5.5, 6.4, 7.0], "RPBE": [-1.09, 0.6, 5.0, 6.0, 6.7], "bonds_at_the_saddle": "Si–H 1.83 Å", "log10_prefactor": 11.2}, {"step": "SiH3* → SiH2* + H*", "times": "2", "rev-vdW-DF2": [-0.35, 0.28, 8.9, 9.3, 9.6], "r²SCAN+rVV10": [-0.47, 0.24, 9.2, 9.6, 9.9], "optB88-vdW": [-0.28, 0.4, 7.5, 8.2, 8.7], "RPBE": [-0.2, 0.49, 6.6, 7.4, 8.0], "bonds_at_the_saddle": "Si–H 1.99 Å", "log10_prefactor": 11.7}, {"step": "SiH2* → SiH* + H*", "times": "2", "rev-vdW-DF2": [-0.22, 0.57, 6.9, 7.9, 8.6], "r²SCAN+rVV10": [-0.29, 0.65, 6.1, 7.3, 8.1], "optB88-vdW": [-0.13, 0.63, 6.4, 7.4, 8.2], "RPBE": [-0.25, 0.64, 6.2, 7.3, 8.1], "bonds_at_the_saddle": "Si–H 2.00 Å", "log10_prefactor": 13.0}, {"step": "SiH* → Si* + H*", "times": "2", "rev-vdW-DF2": [-0.4, 0.44, 8.8, 9.6, 10.1], "r²SCAN+rVV10": [-0.34, 0.53, 7.9, 8.8, 9.5], "optB88-vdW": [-0.42, 0.46, 8.6, 9.4, 10.0], "RPBE": [-0.44, 0.44, 8.8, 9.6, 10.1], "bonds_at_the_saddle": "Si–H 1.57 Å", "log10_prefactor": 13.4}, {"step": "2 H* → H2*", "times": "4", "rev-vdW-DF2": [0.98, 1.68, -3.9, -0.9, 1.2], "r²SCAN+rVV10": [1.19, 1.86, -5.8, -2.5, -0.1], "optB88-vdW": [1.0, 1.76, -4.7, -1.6, 0.6], "RPBE": [1.75, -4.6, -1.5, 0.7], "bonds_at_the_saddle": "H–H 0.95 Å", "log10_prefactor": 13.8}, {"step": "H2* → H2(g)", "times": "4", "rev-vdW-DF2": [0.06, 0.06, 11.5, 11.4, 11.4], "r²SCAN+rVV10": [0.06, 0.06, 11.5, 11.5, 11.4], "optB88-vdW": [0.08, 0.08, 11.3, 11.3, 11.2], "RPBE": [-0.02, 0.0, 12.3, 12.1, 12.0], "log10_prefactor": 12.0}]}]}, "competing_reactions": {"fastest_steps_of_each_reactant_and_ligand": {"Mo(CO)6*": [{"step": "Mo(CO)6* → Mo(CO)6(g)", "rev-vdW-DF2": [0.54, 0.54, 13.0, 13.1, 13.1], "r²SCAN+rVV10": [0.63, 0.63, 12.0, 13.1, 13.1], "optB88-vdW": [0.64, 0.64, 11.9, 13.0, 13.1], "RPBE": [-1.01, 0.0, 13.0, 13.1, 13.1], "log10_prefactor": 17.8}, {"step": "Mo(CO)6* → Mo(CO)5* + CO*", "values": "as above"}], "SiH4*": [{"step": "SiH4* → SiH4(g)", "rev-vdW-DF2": [0.23, 0.23, 11.5, 11.7, 11.8], "r²SCAN+rVV10": [0.22, 0.22, 11.5, 11.8, 11.9], "optB88-vdW": [0.28, 0.28, 11.0, 11.3, 11.5], "RPBE": [-0.1, 0.0, 13.0, 13.1, 13.1], "log10_prefactor": 13.7}, {"step": "SiH4* → SiH3* + H*", "values": "as above"}], "CO*": [{"step": "CO* → CO(g)", "values": "as above"}, {"step": "CO* → C* + O*", "rev-vdW-DF2": [-0.61, 0.77, 4.2, 5.6, 6.5], "r²SCAN+rVV10": [-0.75, 0.64, 5.6, 6.7, 7.5], "optB88-vdW": [-0.7, 0.74, 4.6, 5.9, 6.8], "RPBE": [-0.28, 1.02, 1.6, 3.4, 4.6], "bonds_at_the_saddle": "C–O 1.83 Å", "log10_prefactor": 12.4}]}, "the_precursor_alone": {"about": "One dose and purge of the precursor on the clean face at 400 °C, in rev-vdW-DF2's simulation.", "gases_given_off_less_taken_up_per_nm2": {"CO(g)": 0.045, "Mo(CO)6(g)": -0.0076}, "left_on_each_nm2": {}, "one_of_its_routes": "3/7 MoSi2(s) + Mo(CO)6(g) → 2/7 Mo5Si3(s) + 6 CO(g)", "steps": [{"step": "Mo(CO)6(g) → Mo(CO)6*", "values": "as above"}, {"step": "Mo(CO)6* → Mo(CO)5* + CO*", "values": "as above"}, {"step": "Mo(CO)5* → Mo(CO)4* + CO*", "values": "as above"}, {"step": "Mo(CO)4* → Mo(CO)3* + CO*", "values": "as above"}, {"step": "Mo(CO)3* → Mo(CO)2* + CO*", "values": "as above"}, {"step": "Mo(CO)2* → Mo(CO)* + CO*", "values": "as above"}, {"step": "Mo(CO)* → Mo* + CO*", "values": "as above"}, {"step": "CO* → CO(g)", "times": "6", "values": "as above"}, {"step": "Mo* → Mo(s)", "values": "as above"}, {"step": "5/7 MoSi2(s) → 1/7 Mo5Si3(s) + Si*", "times": "2", "reaction_energy_eV": {"rev-vdW-DF2": 0.59, "r²SCAN+rVV10": 0.69, "optB88-vdW": 0.53, "RPBE": 0.58}}, {"step": "1/2 Mo(s) + Si* → 1/2 MoSi2(s)", "times": "2", "reaction_energy_eV": {"rev-vdW-DF2": -0.72, "r²SCAN+rVV10": -0.85, "optB88-vdW": -0.66, "RPBE": -0.72}}]}, "by_thermodynamics": {"about": "Each reactant's most favourable overall reaction by itself or with the film, whatever its rate, among the calculated solids and this network's gases, by rev-vdW-DF2's free energy at 300 °C.", "Mo(CO)6": {"reaction": "8/3 MoSi2(s) + Mo(CO)6(g) → 3 SiO2(s) + 11/3 MoC(s) + 7/3 SiC(s)", "electronic energy, and free energy at 200, 300 and 400 °C with each gas at 1 bar, in eV": {"rev-vdW-DF2": [-16.04, -13.98, -13.54, -13.11], "r²SCAN+rVV10": [-17.69, -15.62, -15.19, -14.76], "optB88-vdW": [-17.06, -15.0, -14.56, -14.13], "RPBE": [-11.24, -9.18, -8.74, -8.31]}, "agreement": "The functionals agree on the sign at 300 °C, where they differ by up to 6.45 eV, or 50% of its mean size."}, "SiH4": {"reaction": "SiH4(g) → Si(s) + 2 H2(g)", "electronic energy, and free energy at 200, 300 and 400 °C with each gas at 1 bar, in eV": {"rev-vdW-DF2": [-0.24, -0.74, -0.84, -0.94], "r²SCAN+rVV10": [-0.18, -0.69, -0.78, -0.88], "optB88-vdW": [-0.2, -0.7, -0.8, -0.9], "RPBE": [0.0, -0.51, -0.6, -0.7]}, "agreement": "The functionals agree on the sign at 300 °C, where they differ by up to 0.24 eV, or 32% of its mean size."}}, "decomposition_in_the_gas": {"method": "Single points in Gaussian bases in our DFT code, on PBE0-D3(BJ) structures, for the single steps that a search with the learned potential OrbMol-v2 found likeliest. Saddles have transition-state theory's rates, and bonds that break without one a ceiling, from rejoining at every collision. The rates are for 10 Pa of the vapour in 100 Pa of N2, and are forward ones alone, so less is lost where the products rejoin. Surfaces, chains and routes of several steps aren't counted, and can be far faster. Against 5 measured rates of silanes' and aluminium alkyls' eliminations at high pressure, the rates were off by a mean factor of 18.1 in ωB97M-V, 19.8 in PBE0-D3(BJ) and 86.0 in r²SCAN-D4. As free-energy barriers, in ωB97M-V, 8 differences between them of over 0.2 eV (0.68 on average) were 29% off, and 100% had the right sign. So ωB97M-V missed our pass mark (tenfold, with differences under 50% off and 85% right in sign). No transition metal's rate was checked, nor the slowing at low pressure. These rates aren't in the simulation.", "Mo(CO)6": {"fastest_at_400_°C": "Mo(CO)6 → Mo(CO)5 + CO", "log10 of a ceiling on the calculated channels' forward rate per second at 200, 300 and 400 °C": {"ωB97M-V": [1.6, 4.4, 5.6], "PBE0-D3(BJ)": [0.0, 3.2, 5.1], "r²SCAN-D4": [0.0, 3.2, 5.1], "ωB97M(2)": [0.3, 3.5, 5.2], "CCSD(T)": [1.2, 4.1, 5.5]}}, "SiH4": {"fastest_at_400_°C": "SiH4 → SiH2 + H2", "doubts": ["This molecule is one of the check's. At 837 °C and high pressure, ωB97M-V's rate for single molecules is 7.4 times too slow."], "log10 of the calculated channels' forward rate per second at 200, 300 and 400 °C": {"ωB97M-V": [-13.9, -9.4, -6.3], "PBE0-D3(BJ)": [-14.8, -10.2, -6.9], "r²SCAN-D4": [-15.2, -10.5, -7.2], "ωB97M(2)": [-14.9, -10.2, -7.0], "CCSD(T)": [-14.4, -9.8, -6.7]}}}}, "simulated_growth": {"about": "Simulated every 25 °C. Growth is the metal's atoms a nm² in the last cycle, and counts from 0.15. It's unlimited, as in chemical vapour deposition, if it's over 30 or if a dose of the precursor by itself still deposits over a quarter as much after 200 to 1,900 s of it, on the shared steps, which lack any traps or routes that this cycle's add. That deposit may then still be changing, by tenfold or more. What one reactant deposits otherwise is named at about that share, and etching is a net loss of the metal. Such rates assume an endless supply of gas. Self-limited growth needn't be saturated, since the cycle may clear the residues that stop a reactant by itself. A window is where growth is self-limited, the metal's share of the deposit is within 9 at.% of the film's, the precursor doesn't go on depositing with its residues, and no foreign solid is named. One is named only if it's favoured at the end of every dose (in unlimited growth, of the precursor's), among the elements and the incomplete set of compounds, nearly all binary, that were calculated. The face also has to hold over one atom a nm² of each of its foreign elements, even if only in whole ligands, so a solid may be favoured within a window too. Of several, the one that gains most for each of its atoms is named, though another may be more stable. All four functionals put every checked deposition from a halide, a carbonyl or RuO4 too far uphill, by about half of its enthalpy's mean size, so a lack of growth, or etching, may be false even where they agree.", "doubt": "The precursor's carbon has no sink in the model's main runs, so any that stays shuts the face, and limits the growth by assumption. A lack of deposition by the precursor alone, or a window's upper end, is therefore no sign that it's stable. In the other limit, if its carbon can also become graphite with no barrier, which may be too easy, the precursor alone still stops up to 650 °C in rev-vdW-DF2. Other residues, or fragments that don't reach bare C, can still shut the face, so that is no sign of stability either. Near or below the simulated amounts of Si*, DFT's layers rebuild the face or react, so their saturation is unsure, and a real face may go on reacting.", "rev-vdW-DF2": {"outcomes": {"50 to 650 °C": "no growth of MoSi2"}, "°C": [100, 150, 200, 250, 300, 350, 400], "Mo in a cycle": [0, 0, 0, 0, 0, 0.0057, 0.0076], "Si in a cycle": [0, 0, 0, 0.0056, 0.0084, 0.011, 0.015], "Mo from the precursor alone, with no sink for its carbon": [0, 0, 0, 0.005, 0.005, 0.0057, 0.0076], "Mo from the precursor alone, if its residues can form solids, and its carbon graphite, with no barrier": [0, 0, 0, 0.005, 0.005, 0.0057, 0.0076], "C left in broken ligands by its first dose": [0, 0, 0, 0, 0, 0, 0], "at_400_°C_where_the_cycles_give_no_growth": {"left_on_each_nm2": {"Si*": 17}, "most_limiting_step": "Mo(CO)6* → Mo(CO)5* + CO*, in the dose and purge of Mo(CO)6. Its barrier on the bare face is 0.68 eV. Made ten times faster both ways, it raises the growth a few cycles later from 0.0076 to 0.075, the most of 14 tried that pile up no residue. Over the last 20 of 200 more cycles the mean growth is 0.075 with that haste, and 0.0076 without."}}, "r²SCAN+rVV10": {"outcomes": {"50 to 650 °C": "no growth of MoSi2"}, "°C": [100, 150, 200, 250, 300, 350, 400], "Mo in a cycle": [0, 0, 0, 0, 0, 0.0063, 0.0083], "Si in a cycle": [0, 0, 0, 0.0059, 0.0093, 0.013, 0.017], "Mo from the precursor alone, with no sink for its carbon": [0, 0, 0, 0, 0.0079, 0.0063, 0.0083], "Mo from the precursor alone, if its residues can form solids, and its carbon graphite, with no barrier": [0, 0, 0, 0, 0.0079, 0.0063, 0.0083], "C left in broken ligands by its first dose": [0, 0, 0, 0, 0, 0, 0], "at_400_°C_where_the_cycles_give_no_growth": {"left_on_each_nm2": {"Si*": 17, "H*": 0.17}, "most_limiting_step": "Mo(CO)6* → Mo(CO)5* + CO*, in the dose and purge of Mo(CO)6. Its barrier on the bare face is 0.76 eV. Made ten times faster both ways, it raises the growth a few cycles later from 0.0083 to 0.082, the most of 15 tried that pile up no residue. Over the last 20 of 200 more cycles the mean growth is 0.079 with that haste, and 0.0082 without."}}, "optB88-vdW": {"outcomes": {"50 to 125 °C": "no growth of MoSi2", "150 to 200 °C": "no growth of MoSi2, with solid SiC favoured", "225 to 650 °C": "no growth of MoSi2"}, "°C": [100, 150, 200, 250, 300, 350, 400], "Mo in a cycle": [0, 0, 0, 0.012, 0.017, 0.021, 0.025], "Si in a cycle": [0, 0, 0, 0.023, 0.035, 0.043, 0.051], "Mo from the precursor alone, with no sink for its carbon": [0, 0, 0, 0.016, 0.02, 0.021, 0.025], "Mo from the precursor alone, if its residues can form solids, and its carbon graphite, with no barrier": [0, 0, 0, 0.016, 0.02, 0.021, 0.025], "C left in broken ligands by its first dose": [0, 0, 0, 0, 0, 0, 0], "at_400_°C_where_the_cycles_give_no_growth": {"left_on_each_nm2": {"Si*": 17, "H*": 0.11}, "most_limiting_step": "Mo(CO)6* → Mo(CO)5* + CO*, in the dose and purge of Mo(CO)6. Its barrier on the bare face is 0.71 eV. Made ten times faster both ways, it raises the growth a few cycles later from 0.025 to 0.25, the most of 14 tried that pile up no residue. Over the last 20 of 200 more cycles the mean growth is 0.24 with that haste, and 0.025 without."}}, "RPBE": {"outcomes": {"50 to 650 °C": "no growth of MoSi2"}, "°C": [100, 150, 200, 250, 300, 350, 400], "Mo in a cycle": [0, 0, 0, 0, 0, 0, 0], "Si in a cycle": [0, 0, 0, 0, 0, 0, 0], "Mo from the precursor alone, with no sink for its carbon": [0, 0, 0, 0, 0, 0, 0], "Mo from the precursor alone, if its residues can form solids, and its carbon graphite, with no barrier": [0, 0, 0, 0, 0, 0, 0], "C left in broken ligands by its first dose": [0, 0, 0, 0, 0, 0, 0], "at_400_°C_where_the_cycles_give_no_growth": {"left_on_each_nm2": {"Si*": 6.4, "H*": 0.053}}}, "rev-vdW-DF2, if every adsorbate crowds every other": {"50 to 650 °C": "no growth of MoSi2"}}, "one_simulated_cycle": {"about": "Cycle 100 of rev-vdW-DF2's simulation at 400 °C, on each nm². Only the largest amounts are given.", "doses": [{"dose": "Mo(CO)6", "gases_given_off_less_taken_up": {"CO(g)": 0.045, "Mo(CO)6(g)": -0.0076}, "left_after_its_purge": {"Si*": 17}, "change_in_solids": {}}, {"dose": "SiH4", "gases_given_off_less_taken_up": {"H2(g)": 0.025, "SiH4(g)": -0.015}, "left_after_its_purge": {"Si*": 17}, "change_in_solids": {}}]}, "simulated_window_up_to_400_°C": {"rev-vdW-DF2": "none", "r²SCAN+rVV10": "none", "optB88-vdW": "none", "RPBE": "none", "agreement": "No functional has one.", "rev-vdW-DF2, if every adsorbate crowds every other": "none"}}